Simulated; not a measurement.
{"formula": "ScTa3Fe8", "space_group": "R3m", "property": "Bader charges", "method": {"name": "r²SCAN, with Bader's analysis of the density", "program": "our DFT code", "known_error": "In our tests on over 100 crystals, our DFT code's and VASP's mean charges of an element differed by 0.01 e in the median, and by about 0.3 e at most, in perchlorates, where our DFT code's match a calculation with all the electrons."}, "notes": ["Sites are numbered by element in the order of the structure's list, and are given only where an element's atoms differ by 0.05 e or more.", "A Bader charge is not an oxidation state: in a salt it's usually smaller, and in an alloy it also counts how the atoms share the space.", "Our own script averages the atoms' charges, and gives any maximum of the density on a bond between two like atoms of a non-metal or metalloid to those atoms.", "Electrons between the atoms, as in an electride, count as an atom's unless the density has a maximum there.", "The values leave out spin–orbit coupling.", "The remaining notes are on the crystal's structure and ground state.", "r²SCAN puts the magnetic metals Cr, Fe and Co too low in energy beside many of their compounds, so one that has been made can seem unstable, most of all where that element is among its competing phases.", "r²SCAN can give a metal moments that are too large, or that the real one lacks, and can choose the wrong order."], "structure": {"cell": {"a": 4.873, "c": 23.88}, "sites": [["Sc", "3a", 0, 0, 0], ["Ta", "3a", 0, 0, 0.1259], ["Ta", "3a", 0, 0, 0.4991], ["Ta", "3a", 0, 0, 0.6238], ["Fe", "3a", 0, 0, 0.3121], ["Fe", "3a", 0, 0, 0.8125], ["Fe", "9b", 0.1666, 0.8334, 0.3962], ["Fe", "9b", 0.1668, 0.8332, 0.8951]], "relaxed_in": "r²SCAN", "starting_structure": "a calculated one from the Alexandria database"}, "values": {"mean_charges_e": {"Sc": 1.5, "Ta": 0.77, "Fe": -0.48}, "charges_of_unlike_sites_e": {"Ta1": 0.79, "Ta2": 0.83, "Ta3": 0.71, "Fe1": -0.55, "Fe2": -0.4, "Fe3": -0.5, "Fe4": -0.46}, "mean_basin_volumes_Å3": {"Sc": 10.0, "Ta": 15.9, "Fe": 13.2}}, "ground_state": {"method": "r²SCAN", "program": "our DFT code", "energy_above_hull_meV_per_atom": 7, "magnetic_order": "ferrimagnetic"}, "run_times": {"this_property": ["Our DFT code, r²SCAN single point with Bader charges (12 atoms, 784 k-points, spin-polarised): 63 s on 16 vCPUs (AMD EPYC)."]}}